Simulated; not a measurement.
{"formula": "HgAsS2", "space_group": "C2", "property": "orbital make-up of the electronic states", "method": {"name": "r²SCAN+rVV10, with Löwdin's projections of the states", "program": "our DFT code", "known_error": "In our tests on 61 crystals, our DFT code and VASP agreed within 0.05 eV on a centre and 1 point on a share nine times in ten, but another choice of orbitals often changes a share by 10 to 60% of itself, and typically moves a centre by 0.1 eV, or by 0.3 for an early metal's d and 0.7 for a metal's p."}, "notes": ["Our DFT code projects the states on free atoms' orbitals, made orthogonal by Löwdin's method, and our own script averages over energy, so counts and shares are approximate.", "A shell's centre is the mean energy of the middle 80% of its filled states, over all its element's atoms, and its marks are the means around their 10% and 90% points. Its count includes its share of the bonds, so a formally empty shell has one too.", "Energies are from the valence-band top, and states are counted down to −17 eV. A shell may have gaps between its marks, so its centre is a mean and needn't be a level. Weight in a distant band can pull a mark far out, and the centre too.", "The shares of the highest filled and the lowest empty state are means over any states that are degenerate with them. Those within 0.3 eV can differ, since a flatter band nearby can outweigh that state.", "The rest of the states lies in shells that aren't named, such as most elements' outer s, or in no orbital, as between the atoms. At the lowest empty state it is so large that the named shells are a poor description. Most metals' empty p shells aren't projected on, so their neighbours' counts and shares take in part of that weight.", "These states are calculated without spin–orbit coupling, which would split Hg 5d.", "The remaining notes are on the crystal's structure and ground state.", "The gap in r²SCAN+rVV10 is typically 20 to 30% too narrow, by our tests."], "structure": {"cell": {"a": 12.001, "b": 5.678, "c": 6.574, "beta": 119.54}, "sites": [["Hg", "4c", 0.1947, 0, 0.1551], ["As", "4c", 0.0449, 0.6039, 0.3638], ["S", "4c", 0.0657, 0.9957, 0.3409], ["S", "4c", 0.1439, 0.5192, 0.9641]], "relaxed_in": "r²SCAN+rVV10", "starting_structure": "a calculated one from the Alexandria database"}, "values": {"filled_shells": {"Hg 5d": {"electrons_per_atom": 9.9, "centre_eV": -6.68, "lower_mark_eV": -7.3, "upper_mark_eV": -5.6}, "As 4s": {"electrons_per_atom": 1.8, "centre_eV": -10.39, "lower_mark_eV": -14.8, "upper_mark_eV": -2.8}, "As 4p": {"electrons_per_atom": 2.9, "centre_eV": null, "lower_mark_eV": null, "upper_mark_eV": -0.9}, "S 3p": {"electrons_per_atom": 4.7, "centre_eV": -2.72, "lower_mark_eV": -6.5, "upper_mark_eV": -0.7}}, "shares_within_0.3_eV_of_the_valence_band_top_percent": {"S 3p": 59, "As 4p": 28, "As 4s": 4, "Hg 5d": 2, "the rest": 6}, "shares_within_0.3_eV_of_the_conduction_band_bottom_percent": {"As 4p": 33, "S 3p": 25, "Hg 5d": 2, "As 4s": 2, "the rest": 39}, "shares_of_the_highest_filled_state_percent": {"S 3p": 60, "As 4p": 29, "As 4s": 4, "Hg 5d": 2, "the rest": 6}, "shares_of_the_lowest_empty_state_percent": {"As 4p": 38, "S 3p": 17, "Hg 5d": 2, "As 4s": 1, "the rest": 42}}, "ground_state": {"method": "r²SCAN+rVV10", "program": "our DFT code", "energy_above_hull_meV_per_atom": 47, "magnetic_order": "none"}, "notes_on_the_results": {"notes": ["Part of As 4p lies far down, among the s bands, which pull its lower mark down to −11.3 eV, and can pull its centre too, which comes out at −4.03 eV, so neither is given as a value."]}, "run_times": {"this_property": ["Our DFT code, r²SCAN+rVV10 single point with density of states (8 atoms, 5×5×5 k-mesh, 1,210-point k-mesh for the density of states): 63 s on 16 vCPUs (Intel Xeon)."]}}